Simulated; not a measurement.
{"formula": "Na2CdSnS4", "space_group": "I-4", "property": "band gap under pressure", "method": {"name": "r²SCAN+rVV10, from cells of slightly less and more volume with the shape and atoms relaxed, at 0 K", "program": "dft", "known_error": "In our tests of r²SCAN on nine mostly stiff crystals without moments, the gap's dE/d ln V was on average 1.0 eV from the measured one and its dE/dP 7 meV per GPa, though a soft crystal's error per GPa can be many times that."}, "notes": ["The slopes leave out spin–orbit coupling, which can change them.", "The remaining notes are on the crystal's structure and ground state.", "The gap in r²SCAN+rVV10 is typically 20 to 30% too narrow, by our tests."], "caution": "Some of these results are doubtful; see the notes after them.", "structure": {"cell": {"a": 6.538, "c": 9.685}, "sites": [["Na", "2a", 0, 0, 0], ["Na", "2c", 0, 0.5, 0.25], ["Cd", "2b", 0, 0, 0.5], ["Sn", "2d", 0, 0.5, 0.75], ["S", "8g", 0.2122, 0.2657, 0.6243]], "relaxed_in": "r²SCAN+rVV10", "starting_structure": "a calculated one from the Materials Project"}, "values": {"gap_slope_with_pressure_meV_per_GPa": null, "gap_slope_with_log_volume_eV": null, "least_direct_gap_slope_with_log_volume_eV": null, "hydrostatic_bulk_modulus_GPa": 19.0}, "ground_state": {"method": "r²SCAN+rVV10", "program": "dft", "energy_above_hull_meV_per_atom": 49, "band_gap_eV": 2.37, "band_gap_with_spin_orbit_eV": 2.37, "magnetic_order": "none"}, "notes_on_the_results": {"notes": ["With 2% less and more volume (steps of 0.02 in ln V), and the shape and atoms relaxed, the pressure changes by +0.37 and −0.39 GPa, which is a bulk modulus of 19.0 GPa. Each 1% of volume changes a by −0.34% and c by 1.67%.", "The r²SCAN+rVV10 gap changes by −24 meV when squeezed and by +13 meV when stretched. Those make no single slope. The squeezed side alone gives a dE/d ln V of 1.19 eV and the stretched side 0.66, and neither counts as a result.", "The least direct gap changes by −24 meV when squeezed and by +13 meV when stretched. Those make no single slope. The squeezed side alone gives a dE/d ln V of 1.19 eV and the stretched side 0.66, and neither counts as a result.", "The remaining notes are on the crystal's structure and ground state.", "The crystal's relaxation began in space group C2 with 8 atoms in the primitive cell, and ended within 0.03 Å of the higher symmetry of space group I-4."]}, "run_times": {"this_property": ["r²SCAN+rVV10 relaxation in a fixed cell, 7 runs (8 atoms, 192 k-points): from 11 s (1 step) to 40 s (5 steps) on 16 vCPUs (AMD EPYC), summing to 2.4 min.", "r²SCAN+rVV10 single point with band energies, 3 runs (8 atoms, 48 k-points, bands at 73 k-points): 28 to 29 s each on 4 vCPUs (AMD EPYC), summing to 85 s.", "Together these used 44 vCPU-minutes."]}}